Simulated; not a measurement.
{"formula": "CsScP2Se7", "space_group": "C2", "property": "Bader charges", "method": {"name": "r²SCAN+rVV10, with Bader's analysis of the density", "program": "our DFT code", "known_error": "In our tests on over 100 crystals, our DFT code's and VASP's mean charges of an element differed by 0.01 e in the median, and by about 0.3 e at most, in perchlorates, where our DFT code's match a calculation with all the electrons."}, "notes": ["Sites are numbered by element in the order of the structure's list, and are given only where an element's atoms differ by 0.05 e or more.", "A Bader charge is not an oxidation state: in a salt it's usually smaller, and in an alloy it also counts how the atoms share the space.", "Our own script averages the atoms' charges, and gives any maximum of the density on a bond between two like atoms of a non-metal or metalloid to those atoms.", "The remaining notes are on the crystal's structure and ground state.", "The gap in r²SCAN+rVV10 is typically 20 to 30% too narrow, by our tests."], "values": {"mean_charges_e": {"Cs": 0.84, "Sc": 1.79, "P": 0.53, "Se": -0.53}, "charges_of_unlike_sites_e": {"Se1": -0.28, "Se2": -0.58, "Se3": -0.57, "Se4": -0.56}, "mean_basin_volumes_Å3": {"Cs": 39.1, "Sc": 10.9, "P": 14.9, "Se": 34.5}}, "structure": {"cell": {"a": 9.202, "b": 10.264, "c": 6.902, "beta": 99.05}, "sites": [["Cs", "2a", 0, 0, 0], ["Sc", "2b", 0, 0.6018, 0.5], ["P", "4c", 0.1956, 0.2467, 0.5875], ["Se", "2b", 0, 0.1067, 0.5], ["Se", "4c", 0.1271, 0.413, 0.7475], ["Se", "4c", 0.1576, 0.6269, 0.2046], ["Se", "4c", 0.2021, 0.7767, 0.6728]], "relaxed_in": "r²SCAN+rVV10", "starting_structure": "a calculated one from the Open Quantum Materials Database"}, "ground_state": {"method": "r²SCAN+rVV10", "program": "our DFT code", "energy_above_hull_meV_per_atom": 0, "magnetic_order": "none"}, "run_times": {"this_property": ["Our DFT code, r²SCAN+rVV10 single point with Bader charges (11 atoms, 128 k-points): 22 s on 16 vCPUs (Intel Xeon)."]}}